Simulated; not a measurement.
{"series": "A molecule breaks one of a surface atom's bonds (the proton's relay: none; the surface: Si₀.₅Ge₀.₅(100), with OH on each dimer's Si and H on its Ge, on alternate sides of the row; the site: 4; the bond: to OH; the atom's end groups: (OH); the atom's bonds to the solid: 3)", "what_changes": "the etchant", "about": "These values are gathered from the members' own records, and the series may have further members that aren't given here. A pair of members is compared in the methods that have both. The methods disagree on it if two put it in opposite orders, each by more than any stated margin, and it's otherwise too close to tell if one is within that margin. Signs are counted likewise. A percentage is null where the mean size is within the margin. Agreement between methods doesn't show that they're right.", "quantities": [{"quantity": "the barrier from the lowest earlier minimum on the surface to the saddle, in eV", "methods_and_checks": ["Plane-wave PAW DFT on slabs in VASP 6.6.1, with no zero-point terms. A learned potential proposed the structures, r²SCAN+rVV10 converged them, and any other method is a single point on those. Where 17 saddles from the same search were set against experiments, mostly for small molecules on silicon and metals, r²SCAN+rVV10's energy from the gas was off by 0.38 eV on average (70% of their mean size), and too low in 16. Against seven measured activation energies of eliminations from silanes, halodisilanes and germanes in the gas, r²SCAN+rVV10 with zero-point terms was off by 0.18 eV on average (8%), and missed our mark on the changes between like reactions (0.28 eV off, or about 100% of their mean size). On those molecules ωB97M-V (7%) and CCSD(T) (5%) met our marks. The highest step of one atom's removal didn't predict the measured activation energies of eight whole etches of Si and SiO₂, and missed our mark. Three of those, all by halogens or their atoms, had a stage for which no path to a stable product was found, and the other five were off by 0.8 eV on average (about 80%). These checks, and any counts of repeated searches, are from calculations in our DFT code, another code. The quickest 26 of 28 steps that were searched afresh in both codes had the same sort of outcome, though in one a search found only a part of the path. Their r²SCAN+rVV10 barriers and other energies differed by a mean 0.018 eV (under 2%), and by at most 0.05 eV but for two reaction energies (0.13 and 0.28 eV), whose searches probably found different products. The other 2 weren't compared. RPBE has no dispersion term, so can put a state that dispersion binds, as it does a large adsorbed molecule, far too high. The methods' agreement is therefore also counted without it. A value “on a cluster” is a hybrid's on the slab, corrected to the named method on a cluster that is cut from it, and so isn't independent of that hybrid's."], "members": [{"member": "HBr", "note": "Its own record lists a doubt.", "r²SCAN+rVV10": 0.63, "CCSD(T) on a cluster": 0.74, "HSE06-D3(BJ)": 0.61, "rev-vdW-DF2": 0.54, "RPBE": 0.78, "ωB97M-V on a cluster": 0.63}, {"member": "HCl", "note": "Its own record lists a doubt.", "r²SCAN+rVV10": 0.78, "CCSD(T) on a cluster": 0.92, "HSE06-D3(BJ)": 0.8, "rev-vdW-DF2": 0.69, "RPBE": 0.93, "ωB97M-V on a cluster": 0.8}, {"member": "HF", "note": "Its own record lists a doubt.", "r²SCAN+rVV10": 1.13, "CCSD(T) on a cluster": 1.3, "HSE06-D3(BJ)": 1.2, "rev-vdW-DF2": 1.04, "RPBE": 1.11, "ωB97M-V on a cluster": 1.16}], "agreement": {"margin": 0.03, "all methods but CCSD(T) on a cluster and RPBE and ωB97M-V on a cluster": {"on_each_member's_sign": {"agree": 3, "disagree": 0}, "on_each_pair's_order": {"agree": 3, "disagree": 0}}, "all methods": {"on_each_member's_sign": {"agree": 3, "disagree": 0}, "on_each_pair's_order": {"agree": 3, "disagree": 0}}, "HSE06-D3(BJ) against r²SCAN+rVV10": {"on_each_member's_sign": {"agree": 3, "disagree": 0}, "on_each_pair's_order": {"agree": 3, "disagree": 0}, "mean_difference": 0.0233, "mean_absolute_difference_as_percent_of_the_mean_size": 4.3, "mean_absolute_difference_in_changes_between_members_as_percent_of_their_mean_size": 18.0}, "rev-vdW-DF2 against r²SCAN+rVV10": {"on_each_member's_sign": {"agree": 3, "disagree": 0}, "on_each_pair's_order": {"agree": 3, "disagree": 0}, "mean_difference": -0.09, "mean_absolute_difference_as_percent_of_the_mean_size": 10.6, "mean_absolute_difference_in_changes_between_members_as_percent_of_their_mean_size": 0.0}, "CCSD(T) on a cluster against r²SCAN+rVV10": {"on_each_member's_sign": {"agree": 3, "disagree": 0}, "on_each_pair's_order": {"agree": 3, "disagree": 0}, "mean_difference": 0.14, "mean_absolute_difference_as_percent_of_the_mean_size": 16.5, "mean_absolute_difference_in_changes_between_members_as_percent_of_their_mean_size": 12.0}, "RPBE against r²SCAN+rVV10": {"on_each_member's_sign": {"agree": 3, "disagree": 0}, "on_each_pair's_order": {"agree": 3, "disagree": 0}, "mean_difference": 0.0933, "mean_absolute_difference_as_percent_of_the_mean_size": 12.6, "mean_absolute_difference_in_changes_between_members_as_percent_of_their_mean_size": 34.0}, "ωB97M-V on a cluster against r²SCAN+rVV10": {"on_each_member's_sign": {"agree": 3, "disagree": 0}, "on_each_pair's_order": {"agree": 3, "disagree": 0}, "mean_difference": 0.0167, "mean_absolute_difference_as_percent_of_the_mean_size": 2.0, "mean_absolute_difference_in_changes_between_members_as_percent_of_their_mean_size": 6.0}}}, {"quantity": "the largest rise on the whole way from the reactants to the products, any desorption included, in eV", "methods_and_checks": ["Plane-wave PAW DFT on slabs in VASP 6.6.1, with no zero-point terms. A learned potential proposed the structures, r²SCAN+rVV10 converged them, and any other method is a single point on those. Where 17 saddles from the same search were set against experiments, mostly for small molecules on silicon and metals, r²SCAN+rVV10's energy from the gas was off by 0.38 eV on average (70% of their mean size), and too low in 16. Against seven measured activation energies of eliminations from silanes, halodisilanes and germanes in the gas, r²SCAN+rVV10 with zero-point terms was off by 0.18 eV on average (8%), and missed our mark on the changes between like reactions (0.28 eV off, or about 100% of their mean size). On those molecules ωB97M-V (7%) and CCSD(T) (5%) met our marks. The highest step of one atom's removal didn't predict the measured activation energies of eight whole etches of Si and SiO₂, and missed our mark. Three of those, all by halogens or their atoms, had a stage for which no path to a stable product was found, and the other five were off by 0.8 eV on average (about 80%). These checks, and any counts of repeated searches, are from calculations in our DFT code, another code. The quickest 26 of 28 steps that were searched afresh in both codes had the same sort of outcome, though in one a search found only a part of the path. Their r²SCAN+rVV10 barriers and other energies differed by a mean 0.018 eV (under 2%), and by at most 0.05 eV but for two reaction energies (0.13 and 0.28 eV), whose searches probably found different products. The other 2 weren't compared. RPBE has no dispersion term, so can put a state that dispersion binds, as it does a large adsorbed molecule, far too high. The methods' agreement is therefore also counted without it. A value “on a cluster” is a hybrid's on the slab, corrected to the named method on a cluster that is cut from it, and so isn't independent of that hybrid's."], "members": [{"member": "HBr", "note": "Its own record lists a doubt.", "r²SCAN+rVV10": 0.63, "CCSD(T) on a cluster": 0.74, "HSE06-D3(BJ)": 0.61, "rev-vdW-DF2": 0.54, "RPBE": 0.78, "ωB97M-V on a cluster": 0.63}, {"member": "HCl", "note": "Its own record lists a doubt.", "r²SCAN+rVV10": 0.78, "CCSD(T) on a cluster": 0.92, "HSE06-D3(BJ)": 0.8, "rev-vdW-DF2": 0.69, "RPBE": 0.93, "ωB97M-V on a cluster": 0.8}, {"member": "HF", "note": "Its own record lists a doubt.", "r²SCAN+rVV10": 1.13, "CCSD(T) on a cluster": 1.3, "HSE06-D3(BJ)": 1.2, "rev-vdW-DF2": 1.04, "RPBE": 1.11, "ωB97M-V on a cluster": 1.16}], "agreement": {"margin": 0.03, "all methods but CCSD(T) on a cluster and RPBE and ωB97M-V on a cluster": {"on_each_member's_sign": {"agree": 3, "disagree": 0}, "on_each_pair's_order": {"agree": 3, "disagree": 0}}, "all methods": {"on_each_member's_sign": {"agree": 3, "disagree": 0}, "on_each_pair's_order": {"agree": 3, "disagree": 0}}, "HSE06-D3(BJ) against r²SCAN+rVV10": {"on_each_member's_sign": {"agree": 3, "disagree": 0}, "on_each_pair's_order": {"agree": 3, "disagree": 0}, "mean_difference": 0.0233, "mean_absolute_difference_as_percent_of_the_mean_size": 4.3, "mean_absolute_difference_in_changes_between_members_as_percent_of_their_mean_size": 18.0}, "rev-vdW-DF2 against r²SCAN+rVV10": {"on_each_member's_sign": {"agree": 3, "disagree": 0}, "on_each_pair's_order": {"agree": 3, "disagree": 0}, "mean_difference": -0.09, "mean_absolute_difference_as_percent_of_the_mean_size": 10.6, "mean_absolute_difference_in_changes_between_members_as_percent_of_their_mean_size": 0.0}, "CCSD(T) on a cluster against r²SCAN+rVV10": {"on_each_member's_sign": {"agree": 3, "disagree": 0}, "on_each_pair's_order": {"agree": 3, "disagree": 0}, "mean_difference": 0.14, "mean_absolute_difference_as_percent_of_the_mean_size": 16.5, "mean_absolute_difference_in_changes_between_members_as_percent_of_their_mean_size": 12.0}, "RPBE against r²SCAN+rVV10": {"on_each_member's_sign": {"agree": 3, "disagree": 0}, "on_each_pair's_order": {"agree": 3, "disagree": 0}, "mean_difference": 0.0933, "mean_absolute_difference_as_percent_of_the_mean_size": 12.6, "mean_absolute_difference_in_changes_between_members_as_percent_of_their_mean_size": 34.0}, "ωB97M-V on a cluster against r²SCAN+rVV10": {"on_each_member's_sign": {"agree": 3, "disagree": 0}, "on_each_pair's_order": {"agree": 3, "disagree": 0}, "mean_difference": 0.0167, "mean_absolute_difference_as_percent_of_the_mean_size": 2.0, "mean_absolute_difference_in_changes_between_members_as_percent_of_their_mean_size": 6.0}}}, {"quantity": "the saddle's energy from the gas, in eV", "methods_and_checks": ["Plane-wave PAW DFT on slabs in VASP 6.6.1, with no zero-point terms. A learned potential proposed the structures, r²SCAN+rVV10 converged them, and any other method is a single point on those. Where 17 saddles from the same search were set against experiments, mostly for small molecules on silicon and metals, r²SCAN+rVV10's energy from the gas was off by 0.38 eV on average (70% of their mean size), and too low in 16. Against seven measured activation energies of eliminations from silanes, halodisilanes and germanes in the gas, r²SCAN+rVV10 with zero-point terms was off by 0.18 eV on average (8%), and missed our mark on the changes between like reactions (0.28 eV off, or about 100% of their mean size). On those molecules ωB97M-V (7%) and CCSD(T) (5%) met our marks. The highest step of one atom's removal didn't predict the measured activation energies of eight whole etches of Si and SiO₂, and missed our mark. Three of those, all by halogens or their atoms, had a stage for which no path to a stable product was found, and the other five were off by 0.8 eV on average (about 80%). These checks, and any counts of repeated searches, are from calculations in our DFT code, another code. The quickest 26 of 28 steps that were searched afresh in both codes had the same sort of outcome, though in one a search found only a part of the path. Their r²SCAN+rVV10 barriers and other energies differed by a mean 0.018 eV (under 2%), and by at most 0.05 eV but for two reaction energies (0.13 and 0.28 eV), whose searches probably found different products. The other 2 weren't compared. RPBE has no dispersion term, so can put a state that dispersion binds, as it does a large adsorbed molecule, far too high. The methods' agreement is therefore also counted without it. A value “on a cluster” is a hybrid's on the slab, corrected to the named method on a cluster that is cut from it, and so isn't independent of that hybrid's."], "members": [{"member": "HBr", "note": "Its own record lists a doubt.", "r²SCAN+rVV10": 0.19, "CCSD(T) on a cluster": 0.35, "HSE06-D3(BJ)": 0.14, "rev-vdW-DF2": 0.1, "RPBE": 0.69, "ωB97M-V on a cluster": 0.24}, {"member": "HCl", "note": "Its own record lists a doubt.", "r²SCAN+rVV10": 0.32, "CCSD(T) on a cluster": 0.53, "HSE06-D3(BJ)": 0.33, "rev-vdW-DF2": 0.24, "RPBE": 0.81, "ωB97M-V on a cluster": 0.4}, {"member": "HF", "note": "Its own record lists a doubt.", "r²SCAN+rVV10": 0.42, "CCSD(T) on a cluster": 0.72, "HSE06-D3(BJ)": 0.57, "rev-vdW-DF2": 0.38, "RPBE": 0.8, "ωB97M-V on a cluster": 0.55}], "agreement": {"margin": 0.03, "all methods but CCSD(T) on a cluster and RPBE and ωB97M-V on a cluster": {"on_each_member's_sign": {"agree": 3, "disagree": 0}, "on_each_pair's_order": {"agree": 3, "disagree": 0}}, "all methods": {"on_each_member's_sign": {"agree": 3, "disagree": 0}, "on_each_pair's_order": {"agree": 2, "disagree": 0, "too_close_to_tell": 1}}, "HSE06-D3(BJ) against r²SCAN+rVV10": {"on_each_member's_sign": {"agree": 3, "disagree": 0}, "on_each_pair's_order": {"agree": 3, "disagree": 0}, "mean_difference": 0.0367, "mean_absolute_difference_as_percent_of_the_mean_size": 22.6, "mean_absolute_difference_in_changes_between_members_as_percent_of_their_mean_size": 87.0}, "rev-vdW-DF2 against r²SCAN+rVV10": {"on_each_member's_sign": {"agree": 3, "disagree": 0}, "on_each_pair's_order": {"agree": 3, "disagree": 0}, "mean_difference": -0.07, "mean_absolute_difference_as_percent_of_the_mean_size": 22.6, "mean_absolute_difference_in_changes_between_members_as_percent_of_their_mean_size": 21.7}, "CCSD(T) on a cluster against r²SCAN+rVV10": {"on_each_member's_sign": {"agree": 3, "disagree": 0}, "on_each_pair's_order": {"agree": 3, "disagree": 0}, "mean_difference": 0.223, "mean_absolute_difference_as_percent_of_the_mean_size": 72.0, "mean_absolute_difference_in_changes_between_members_as_percent_of_their_mean_size": 60.9}, "RPBE against r²SCAN+rVV10": {"on_each_member's_sign": {"agree": 3, "disagree": 0}, "on_each_pair's_order": {"agree": 2, "disagree": 0, "too_close_to_tell": 1}, "mean_difference": 0.457, "mean_absolute_difference_as_percent_of_the_mean_size": 147.3, "mean_absolute_difference_in_changes_between_members_as_percent_of_their_mean_size": 52.2}, "ωB97M-V on a cluster against r²SCAN+rVV10": {"on_each_member's_sign": {"agree": 3, "disagree": 0}, "on_each_pair's_order": {"agree": 3, "disagree": 0}, "mean_difference": 0.0867, "mean_absolute_difference_as_percent_of_the_mean_size": 28.0, "mean_absolute_difference_in_changes_between_members_as_percent_of_their_mean_size": 34.8}}}, {"quantity": "the adsorption energy, in eV", "methods_and_checks": ["Plane-wave PAW DFT on slabs in VASP 6.6.1, with no zero-point terms. A learned potential proposed the structures, r²SCAN+rVV10 converged them, and any other method is a single point on those. Where 17 saddles from the same search were set against experiments, mostly for small molecules on silicon and metals, r²SCAN+rVV10's energy from the gas was off by 0.38 eV on average (70% of their mean size), and too low in 16. Against seven measured activation energies of eliminations from silanes, halodisilanes and germanes in the gas, r²SCAN+rVV10 with zero-point terms was off by 0.18 eV on average (8%), and missed our mark on the changes between like reactions (0.28 eV off, or about 100% of their mean size). On those molecules ωB97M-V (7%) and CCSD(T) (5%) met our marks. The highest step of one atom's removal didn't predict the measured activation energies of eight whole etches of Si and SiO₂, and missed our mark. Three of those, all by halogens or their atoms, had a stage for which no path to a stable product was found, and the other five were off by 0.8 eV on average (about 80%). These checks, and any counts of repeated searches, are from calculations in our DFT code, another code. The quickest 26 of 28 steps that were searched afresh in both codes had the same sort of outcome, though in one a search found only a part of the path. Their r²SCAN+rVV10 barriers and other energies differed by a mean 0.018 eV (under 2%), and by at most 0.05 eV but for two reaction energies (0.13 and 0.28 eV), whose searches probably found different products. The other 2 weren't compared. RPBE has no dispersion term, so can put a state that dispersion binds, as it does a large adsorbed molecule, far too high. The methods' agreement is therefore also counted without it. A value “on a cluster” is a hybrid's on the slab, corrected to the named method on a cluster that is cut from it, and so isn't independent of that hybrid's."], "members": [{"member": "HBr", "note": "Its own record lists a doubt.", "r²SCAN+rVV10": -0.45, "CCSD(T) on a cluster": -0.39, "HSE06-D3(BJ)": -0.47, "rev-vdW-DF2": -0.44, "RPBE": -0.09, "ωB97M-V on a cluster": -0.39}, {"member": "HCl", "note": "Its own record lists a doubt.", "r²SCAN+rVV10": -0.46, "CCSD(T) on a cluster": -0.39, "HSE06-D3(BJ)": -0.46, "rev-vdW-DF2": -0.45, "RPBE": -0.12, "ωB97M-V on a cluster": -0.41}, {"member": "HF", "note": "Its own record lists a doubt.", "r²SCAN+rVV10": -0.7, "CCSD(T) on a cluster": -0.58, "HSE06-D3(BJ)": -0.63, "rev-vdW-DF2": -0.66, "RPBE": -0.31, "ωB97M-V on a cluster": -0.61}], "agreement": {"margin": 0.03, "all methods but CCSD(T) on a cluster and RPBE and ωB97M-V on a cluster": {"on_each_member's_sign": {"agree": 3, "disagree": 0}, "on_each_pair's_order": {"agree": 2, "disagree": 0, "too_close_to_tell": 1}}, "all methods": {"on_each_member's_sign": {"agree": 3, "disagree": 0}, "on_each_pair's_order": {"agree": 2, "disagree": 0, "too_close_to_tell": 1}}, "HSE06-D3(BJ) against r²SCAN+rVV10": {"on_each_member's_sign": {"agree": 3, "disagree": 0}, "on_each_pair's_order": {"agree": 2, "disagree": 0, "too_close_to_tell": 1}, "mean_difference": 0.0167, "mean_absolute_difference_as_percent_of_the_mean_size": 5.6, "mean_absolute_difference_in_changes_between_members_as_percent_of_their_mean_size": 36.0}, "rev-vdW-DF2 against r²SCAN+rVV10": {"on_each_member's_sign": {"agree": 3, "disagree": 0}, "on_each_pair's_order": {"agree": 2, "disagree": 0, "too_close_to_tell": 1}, "mean_difference": 0.02, "mean_absolute_difference_as_percent_of_the_mean_size": 3.7, "mean_absolute_difference_in_changes_between_members_as_percent_of_their_mean_size": 12.0}, "CCSD(T) on a cluster against r²SCAN+rVV10": {"on_each_member's_sign": {"agree": 3, "disagree": 0}, "on_each_pair's_order": {"agree": 2, "disagree": 0, "too_close_to_tell": 1}, "mean_difference": 0.0833, "mean_absolute_difference_as_percent_of_the_mean_size": 15.5, "mean_absolute_difference_in_changes_between_members_as_percent_of_their_mean_size": 24.0}, "RPBE against r²SCAN+rVV10": {"on_each_member's_sign": {"agree": 3, "disagree": 0}, "on_each_pair's_order": {"agree": 2, "disagree": 0, "too_close_to_tell": 1}, "mean_difference": 0.363, "mean_absolute_difference_as_percent_of_the_mean_size": 67.7, "mean_absolute_difference_in_changes_between_members_as_percent_of_their_mean_size": 20.0}, "ωB97M-V on a cluster against r²SCAN+rVV10": {"on_each_member's_sign": {"agree": 3, "disagree": 0}, "on_each_pair's_order": {"agree": 2, "disagree": 0, "too_close_to_tell": 1}, "mean_difference": 0.0667, "mean_absolute_difference_as_percent_of_the_mean_size": 12.4, "mean_absolute_difference_in_changes_between_members_as_percent_of_their_mean_size": 16.0}}}, {"quantity": "the reaction energy, in eV", "methods_and_checks": ["Plane-wave PAW DFT on slabs in VASP 6.6.1, with no zero-point terms. A learned potential proposed the structures, r²SCAN+rVV10 converged them, and any other method is a single point on those. Where 17 saddles from the same search were set against experiments, mostly for small molecules on silicon and metals, r²SCAN+rVV10's energy from the gas was off by 0.38 eV on average (70% of their mean size), and too low in 16. Against seven measured activation energies of eliminations from silanes, halodisilanes and germanes in the gas, r²SCAN+rVV10 with zero-point terms was off by 0.18 eV on average (8%), and missed our mark on the changes between like reactions (0.28 eV off, or about 100% of their mean size). On those molecules ωB97M-V (7%) and CCSD(T) (5%) met our marks. The highest step of one atom's removal didn't predict the measured activation energies of eight whole etches of Si and SiO₂, and missed our mark. Three of those, all by halogens or their atoms, had a stage for which no path to a stable product was found, and the other five were off by 0.8 eV on average (about 80%). These checks, and any counts of repeated searches, are from calculations in our DFT code, another code. The quickest 26 of 28 steps that were searched afresh in both codes had the same sort of outcome, though in one a search found only a part of the path. Their r²SCAN+rVV10 barriers and other energies differed by a mean 0.018 eV (under 2%), and by at most 0.05 eV but for two reaction energies (0.13 and 0.28 eV), whose searches probably found different products. The other 2 weren't compared. RPBE has no dispersion term, so can put a state that dispersion binds, as it does a large adsorbed molecule, far too high. The methods' agreement is therefore also counted without it. A value “on a cluster” is a hybrid's on the slab, corrected to the named method on a cluster that is cut from it, and so isn't independent of that hybrid's."], "members": [{"member": "HBr", "note": "Its own record lists a doubt.", "r²SCAN+rVV10": -0.28, "CCSD(T) on a cluster": -0.32, "HSE06-D3(BJ)": -0.43, "rev-vdW-DF2": -0.33, "RPBE": -0.28, "ωB97M-V on a cluster": -0.32}, {"member": "HCl", "note": "Its own record lists a doubt.", "r²SCAN+rVV10": -0.2, "CCSD(T) on a cluster": -0.21, "HSE06-D3(BJ)": -0.3, "rev-vdW-DF2": -0.24, "RPBE": -0.22, "ωB97M-V on a cluster": -0.23}, {"member": "HF", "note": "Its own record lists a doubt.", "r²SCAN+rVV10": -0.4, "CCSD(T) on a cluster": -0.38, "HSE06-D3(BJ)": -0.36, "rev-vdW-DF2": -0.39, "RPBE": -0.46, "ωB97M-V on a cluster": -0.39}], "agreement": {"margin": 0.03, "all methods but CCSD(T) on a cluster and RPBE and ωB97M-V on a cluster": {"on_each_member's_sign": {"agree": 3, "disagree": 0}, "on_each_pair's_order": {"agree": 2, "disagree": 1}}, "all methods": {"on_each_member's_sign": {"agree": 3, "disagree": 0}, "on_each_pair's_order": {"agree": 2, "disagree": 1}}, "HSE06-D3(BJ) against r²SCAN+rVV10": {"on_each_member's_sign": {"agree": 3, "disagree": 0}, "on_each_pair's_order": {"agree": 2, "disagree": 1}, "mean_difference": -0.07, "mean_absolute_difference_as_percent_of_the_mean_size": 33.0, "mean_absolute_difference_in_changes_between_members_as_percent_of_their_mean_size": 95.0}, "rev-vdW-DF2 against r²SCAN+rVV10": {"on_each_member's_sign": {"agree": 3, "disagree": 0}, "on_each_pair's_order": {"agree": 3, "disagree": 0}, "mean_difference": -0.0267, "mean_absolute_difference_as_percent_of_the_mean_size": 11.4, "mean_absolute_difference_in_changes_between_members_as_percent_of_their_mean_size": 30.0}, "CCSD(T) on a cluster against r²SCAN+rVV10": {"on_each_member's_sign": {"agree": 3, "disagree": 0}, "on_each_pair's_order": {"agree": 3, "disagree": 0}, "mean_difference": -0.01, "mean_absolute_difference_as_percent_of_the_mean_size": 8.0, "mean_absolute_difference_in_changes_between_members_as_percent_of_their_mean_size": 30.0}, "RPBE against r²SCAN+rVV10": {"on_each_member's_sign": {"agree": 3, "disagree": 0}, "on_each_pair's_order": {"agree": 3, "disagree": 0}, "mean_difference": -0.0267, "mean_absolute_difference_as_percent_of_the_mean_size": 9.1, "mean_absolute_difference_in_changes_between_members_as_percent_of_their_mean_size": 30.0}, "ωB97M-V on a cluster against r²SCAN+rVV10": {"on_each_member's_sign": {"agree": 3, "disagree": 0}, "on_each_pair's_order": {"agree": 3, "disagree": 0}, "mean_difference": -0.02, "mean_absolute_difference_as_percent_of_the_mean_size": 9.1, "mean_absolute_difference_in_changes_between_members_as_percent_of_their_mean_size": 25.0}}}]}